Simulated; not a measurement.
{"formula": "GaAlSb2", "space_group": "I-42d", "property": "point defect", "of": {"defect": "Al on Ga's site"}, "method": {"name": "r²SCAN+rVV10 supercell at one k-point, searched from several starting structures in PBEsol, corrected for its size, and set against HSE06's band edges", "program": "VASP 6.6.1, with our DFT code for the band edges and the permittivity, and pydefect 0.10.1 for the correction", "known_error": "This sort of defect wasn't checked systematically, but donors' levels deeper than 0.1 eV were 0.4 eV from measured ones on average, and anion vacancies' 0.6 eV; formation energies were 0.5 eV off for Schottky and Frenkel pairs, nearly all in halides, and a like calculation of neutral oxygen vacancies was 0.8 eV off."}, "notes": ["Charges from +2 to −2 were calculated, in a supercell of 48 atoms whose images lie 11.5 Å apart. There, at one mean-value k-point, away from Γ, VASP relaxed 13 defect structures with PBEsol, and then, with r²SCAN+rVV10, the best at each charge that the defect held. A relaxation stops, often at its first step in the second functional, once it is predicted to gain under 4 meV more in the first or 8 meV in the second, and that gain is counted. One that runs out of steps may have up to 50 meV left. The size correction (after Kumagai and Oba) uses a static permittivity of 13.4 to 13.5 by axis.", "An electron that might trap itself beside it wasn't sought. Only the nearest neighbours are listed, so longer bonds may be left out.", "The remaining notes are on the crystal's structure and ground state.", "Without spin–orbit coupling, a narrow gap in r²SCAN+rVV10 of a compound of Sb, Te, Hg or Tl can be too wide as well as too narrow.", "With spin–orbit coupling a gap in r²SCAN+rVV10 is usually too narrow, so it needn't be nearer the real one than the gap without."], "structure": {"cell": {"a": 6.141, "c": 12.228}, "sites": [["Ga", "4a", 0, 0, 0], ["Al", "4b", 0, 0, 0.5], ["Sb", "8d", 0.2476, 0.25, 0.125]], "relaxed_in": "r²SCAN+rVV10", "starting_structure": "a calculated one from the Alexandria database"}, "values": {"host_band_gap_eV": 1.42, "stable_charges": [0], "transition_levels": [], "formation_energy_with_fermi_level_at_valence_band_top_eV": {"0": 0.01}, "formation_energy_with_fermi_level_in_mid_gap_eV": 0.01, "growth_for_these_energies": {"favours_the_defect": "most", "chemical_potentials_from_elements_at_0_K_eV": {"Al": -0.47, "Ga": -0.41}, "in_equilibrium_with": ["solid AlSb from the Materials Project"]}}, "ground_state": {"method": "r²SCAN+rVV10", "program": "our DFT code", "energy_above_hull_meV_per_atom": 3, "magnetic_order": "none"}, "notes_on_the_results": {"notes": ["Aligned by the mean electrostatic potential, HSE06's valence-band top lies 0.17 eV below r²SCAN+rVV10's, and its conduction-band bottom 0.16 eV above r²SCAN+rVV10's, whose gap is 1.08 eV with the supercell's settings. These values leave out spin–orbit coupling, which narrows the ground state's gap by 0.21 eV. Unless it is said below, a deep level stays put while those edges move, so its depth changes by that edge's shift.", "The defect is neutral at every Fermi level, with no level in the gap.", "At a charge of 0, it has 4 Sb at 2.66 Å, where Ga had 4 Sb at 2.65 Å.", "These energies put the crystal 3 meV per atom above its competing phases of other formulas, which is within the functional's error, so it is taken as level with them, which narrows the chemical potentials' range or fixes them."]}, "run_times": {"this_property": ["Our DFT code, r²SCAN single point, 2 runs (8 atoms): 7 s (36 k-points) and 7 s (200 k-points) on 4 vCPUs (AMD EPYC).", "Our DFT code, r²SCAN single point with band energies, 3 runs (8 atoms): from 7 s (75 k-points, bands at 4 k-points) to 10 s (36 k-points, bands at 49 k-points) on 4 vCPUs (AMD EPYC), summing to 25 s.", "Our DFT code, HSE06 single point with band energies (8 atoms, 75 k-points, bands at 5 k-points): 89 s on 16 vCPUs (AMD EPYC).", "Our DFT code, r²SCAN DFPT Γ-point phonons, permittivity and Born charges with their ground state (8 atoms, 5×5×5 k-mesh, 9×9×9 k-mesh for the density and further k-points of its own for the field's response): 80 s on 16 vCPUs (AMD EPYC).", "pydefect, finite-size charge corrections, 12 runs: 2 to 3 s each on 4 vCPUs, summing to 26 s.", "Its runs, timed or not, include those on the perfect crystal, and any on an element, but not those behind its hull of competing phases."]}}